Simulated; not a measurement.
{"formula": "Ge7Si9", "space_group": "P1", "property": "Bader charges", "method": {"name": "r²SCAN, with Bader's analysis of the density", "program": "our DFT code", "known_error": "In our tests on over 100 crystals, our DFT code's and VASP's mean charges of an element differed by 0.01 e in the median, and by about 0.3 e at most, in perchlorates, where our DFT code's match a calculation with all the electrons."}, "notes": ["Sites are numbered by element in the order of the structure's list, and are given only where an element's atoms differ by 0.05 e or more.", "A Bader charge is not an oxidation state: in a salt it's usually smaller, and in an alloy it also counts how the atoms share the space.", "Our own script averages the atoms' charges, and gives any maximum of the density on a bond between two like atoms of a non-metal or metalloid to those atoms."], "structure": {"cell": {"a": 7.83, "b": 9.585, "c": 9.587, "alpha": 109.47, "beta": 90, "gamma": 90.01}, "sites": [["Ge", "1a", 0, 0, 0], ["Ge", "1a", 0, 0.4953, 0.4963], ["Ge", "1a", 0.2442, 0.8694, 0.6216], ["Ge", "1a", 0.2469, 0.622, 0.8729], ["Ge", "1a", 0.2491, 0.123, 0.6189], ["Ge", "1a", 0.4948, 0.2485, 0.9973], ["Ge", "1a", 0.4947, 0.739, 0.4906], ["Ge", "1a", 0.7432, 0.1229, 0.6226], ["Ge", "1a", 0.7436, 0.37, 0.3686], ["Ge", "1a", 0.7436, 0.8731, 0.8743], ["Ge", "1a", 0.7452, 0.1146, 0.3655], ["Ge", "1a", 0.7452, 0.618, 0.8718], ["Ge", "1a", 0.7479, 0.8673, 0.6185], ["Ge", "1a", 0.9973, 0.2507, 0.7508], ["Si", "1a", 0.0002, 0.9923, 0.2475], ["Si", "1a", 0.2445, 0.3745, 0.1251], ["Si", "1a", 0.2456, 0.6203, 0.1237], ["Si", "1a", 0.2468, 0.1185, 0.3669], ["Si", "1a", 0.2484, 0.3664, 0.3689], ["Si", "1a", 0.2484, 0.8731, 0.8729], ["Si", "1a", 0.4918, 0.991, 0.2424], ["Si", "1a", 0.4925, 0.4902, 0.4957], ["Si", "1a", 0.4924, 0.9968, 0.9976], ["Si", "1a", 0.495, 0.2493, 0.7468], ["Si", "1a", 0.4951, 0.4937, 0.7437], ["Si", "1a", 0.495, 0.7433, 0.2414], ["Si", "1a", 0.7465, 0.6215, 0.1236], ["Si", "1a", 0.7477, 0.3743, 0.1206], ["Si", "1a", 0.9972, 0.2521, 0.0023], ["Si", "1a", 0.997, 0.4986, 0.7472], ["Si", "1a", 0.9974, 0.7444, 0.4921], ["Si", "1a", 0.9972, 0.7447, 0.2454]], "relaxed_in": "r²SCAN", "starting_structure": "a calculated one from the Open Quantum Materials Database"}, "values": {"mean_charges_e": {"Ge": -0.21, "Si": 0.16}, "charges_of_unlike_sites_e": {"Ge1": -0.27, "Ge2": -0.27, "Ge3": -0.19, "Ge4": -0.35, "Ge5": -0.19, "Ge6": -0.35, "Ge7": -0.19, "Ge8": -0.1, "Ge9": -0.19, "Ge10": -0.09, "Ge11": -0.18, "Ge12": -0.28, "Ge13": -0.09, "Ge14": -0.18, "Si1": 0.17, "Si2": 0.09, "Si3": 0.08, "Si4": 0.1, "Si5": 0.09, "Si6": 0.27, "Si7": 0.09, "Si8": 0.18, "Si9": 0.18, "Si10": 0.28, "Si11": 0.18, "Si12": 0.1, "Si13": 0.09, "Si14": 0.18, "Si15": 0.17, "Si16": 0.37, "Si17": 0.27, "Si18": 0.03}, "mean_basin_volumes_Å3": {"Ge": 22.8, "Si": 19.9}}, "ground_state": {"method": "r²SCAN", "program": "our DFT code", "energy_above_hull_meV_per_atom": 9, "magnetic_order": "none"}, "notes_on_the_results": {"notes": ["The remaining notes are on the crystal's structure and ground state.", "At its size, the gap in r²SCAN is typically 20 to 40% too narrow, by our tests, and can be under half the real one."]}, "run_times": {"this_property": ["Our DFT code, r²SCAN single point with Bader charges (32 atoms, 60 k-points): 47 s on 16 vCPUs (AMD EPYC)."]}}